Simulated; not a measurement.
{"formula": "RaPuCl6", "space_group": "R-3", "property": "magnetic ground state among collinear orders", "method": {"name": "r²SCAN+rVV10", "program": "dft", "known_error": "On compounds of Ce, Yb and the actinides in our tests, it told rightly whether a magnet has a net moment or is an antiferromagnet in 29 of 41, and gave moments to 30 of 43 that have no magnetic order."}, "notes": ["The moments are spins alone, and a site's is that within a sphere whose radius is about 0.4 of its atom's shortest bond.", "The values with spin–orbit coupling rest on a further run, with no atom moved and the spins started along c. All the others leave it out. A small change in an actinide's spin doesn't show that the coupling matters little.", "Nearly all the compounds of Ra from which the hull is built are copies of like elements' compounds, so a missing competing phase is likelier than usual.", "A partly filled 5f shell has several states in r²SCAN, and a calculation can end in one that is up to 0.1 eV per atom above the lowest, with another gap and another ranking of the magnetic orders.", "The moments on plutonium are the spins alone, without the orbital moment, which opposes the spin and is usually as large or larger. The real moments on plutonium, and their order, may be quite different, or they may vanish.", "r²SCAN puts the filled 5f levels of plutonium too high and the empty ones too low, so the real gap may be much wider than r²SCAN's, as it was by 1.5 to 2 eV in our tests of three dioxides."], "caution": "Some of these results are doubtful; see the notes after them.", "values": {"magnetic_order": "ferromagnetic", "kind_of_order_is_decided_in_this_method": false, "net_moment_μB_per_formula_unit": 4.0, "magnetisation_T": 0.18, "site_moments_μB": {"Pu": 3.85}, "with_spin_orbit": {"sizes_of_spin_moments_μB": {"Pu": 3.67}, "net_spin_moment_μB_per_formula_unit": 3.84}, "without_it_on_the_same_k_points": {"sizes_of_spin_moments_μB": {"Pu": 3.85}, "net_spin_moment_μB_per_formula_unit": 4.0}, "list_of_orders": [{"order": "parallel spins", "energy_meV_per_magnetic_atom": 0}, {"order": "spins opposed in none of the Pu–Pu pairs at 6.82 Å and all at 7.55 Å", "energy_meV_per_magnetic_atom": 0.2}, {"order": "spins opposed in 2/3 of the Pu–Pu pairs at 6.82 Å and 1/3 at 7.55 Å", "energy_meV_per_magnetic_atom": 0.4}, {"order": "spins opposed in 2/3 of the Pu–Pu pairs at 6.82 Å and 2/3 at 7.55 Å", "energy_meV_per_magnetic_atom": 0.4}]}, "structure": {"cell": {"a": 6.761, "c": 19.692}, "sites": [["Ra", "3a", 0, 0, 0], ["Pu", "3b", 0, 0, 0.5], ["Cl", "18f", 0.0612, 0.3348, 0.4214]], "relaxed_in": "r²SCAN+rVV10", "starting_structure": "a guess, made by putting other elements into another crystal's structure, with its cell estimated from like compounds, by learned potentials and a fit to DFT's volumes"}, "ground_state": {"method": "r²SCAN+rVV10", "program": "dft", "energy_above_hull_meV_per_atom": 52}, "notes_on_the_results": {"notes": ["By their coarse meshes of k-points, the list's energies can be several meV off.", "The lowest orders that were compared lie within 1 meV per magnetic atom of each other, so in this method the crystal would order only below about 10 K, if at all, unless other pairs of spins couple more strongly.", "The magnetic order is undecided, since the lowest states are too close to rank with confidence. One of them has opposed spins and no net moment, and the values are for another.", "This is the lowest state found from four collinear starts. The list's distances and energies, per Pu, are from rougher runs with fewer k-points, on the structure to which parallel spins first relaxed. With the two compared states relaxed and with the full k-points, the best other state lies 0.3 meV per Pu higher. The gap depends on the order: in r²SCAN+rVV10 and on the same k-points, another state, with opposed spins and no net moment, has a gap that is 0.08 eV wider."]}}